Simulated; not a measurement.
{"formula": "La3Mg2Sn4", "space_group": "C2/m", "property": "plasma frequency and Fermi velocity", "method": {"name": "r²SCAN", "program": "The DFT code and BoltzTraP2 26.3.1", "known_error": "In our tests on 28 metals, its plasma frequencies missed the measured ones by 13% in the median and were mostly too high, most of all in the magnets Fe and FeSn, at 1.7 and 2.6 times the measured."}, "notes": ["BoltzTraP2 interpolated the bands from 614 irreducible k-points. The sums over the Fermi surface are at 300 K, without spin–orbit coupling. The plasma frequency is Drude's, unscreened. All electrons are taken to have one mean free path λ, which isn't calculated. Correlations that make electrons heavier are left out."], "structure": {"cell": {"a": 12.635, "b": 4.675, "c": 9.507, "beta": 112.15}, "sites": [["La", "2a", 0, 0, 0], ["La", "4i", 0.3794, 0, 0.3117], ["Mg", "4i", 0.3086, 0, 0.6435], ["Sn", "4i", 0.0823, 0, 0.3896], ["Sn", "4i", 0.2893, 0, 0.9369]], "relaxed_in": "r²SCAN", "starting_structure": "a calculated one from the Alexandria database"}, "values": {"plasma_frequency_eV": 2.27, "rms_fermi_velocity_1e5_m_per_s": 3.62, "resistivity_times_mean_free_path_1e-16_ohm_m2": 38.5, "lowest_plasma_frequency_eV": 1.65, "highest_plasma_frequency_eV": 2.83, "resistivity_times_mean_free_path_along_best_axis_1e-16_ohm_m2": 25.6, "resistivity_times_mean_free_path_along_worst_axis_1e-16_ohm_m2": 63.6}, "ground_state": {"method": "r²SCAN", "program": "dft", "energy_above_hull_meV_per_atom": 27, "magnetic_order": "none"}, "notes_on_the_results": {"notes": ["The plasma frequency is 2.83 eV along b, 2.16 at 18° from a and 1.65 at 18° from the normal to the ab plane, with a root mean square of 2.27. On their own k-mesh, these sums have 0.43 states per eV and atom at the Fermi level.", "The resistivity times λ is 25.6 × 10⁻¹⁶ Ω m² along b, 43.1 at 11° from a and 63.6 at 11° from the normal to the ab plane, with a harmonic mean of 38.5."]}, "run_times": {"this_property": ["r²SCAN single point with band energies, 5 runs (9 atoms, 200 k-points): from 15 s (bands at 86 k-points) to 27 s (bands at 614 k-points) on 16 vCPUs (AMD EPYC), summing to 1.8 min.", "BoltzTraP2, band interpolation and Boltzmann transport, 3 runs (9 atoms, 4 bands): from 2 s (86 irreducible k-points) to 3 s (614 irreducible k-points) on 4 vCPUs (AMD EPYC), summing to 8 s.", "Together these used 29 vCPU-minutes."]}}